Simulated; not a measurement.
{"formula": "C13H10BrF3N2O2", "space_group": "P-1", "property": "spin–orbit splittings at the band edges", "method": {"name": "r²SCAN with spin–orbit coupling", "program": "dft", "known_error": "In our tests on 11 semiconductors with no atom heavier than tellurium, r²SCAN's split-off energies were typically 5% under the measured ones (in Carrier and Wei, arXiv:cond-mat/0403409), while its gaps are usually too narrow, and its spin splittings have had only one test against measurement (Sakano et al., arXiv:1205.3005)."}, "notes": ["The bands, and so the gap, were made self-consistent with spin–orbit coupling, with no atom moved.", "The crystal has an inversion, which with time reversal keeps every level twofold, so no band's spins are split.", "Coordinates of k are in the reciprocal axes of the conventional cell.", "The remaining notes are on the crystal's structure and ground state.", "In a crystal of molecules, the gap in r²SCAN+rVV10 was typically 35 to 45% narrower than by G₀W₀ in our tests."], "caution": "The crystal's structure or ground state is in some doubt; see the notes after the results.", "values": {"r²SCAN_gap_without_the_coupling_eV": 2.82, "r²SCAN_gap_with_the_coupling_eV": 2.82, "valence_top_at": "zone-boundary point k = (0.5, 0.5, 0.5)", "conduction_bottom_at": "zone-boundary point k = (0.5, 0.5, 0)", "valence_spin_splitting_meV": 0, "valence_spin_splitting_coefficient_α_eV_Å": 0, "conduction_spin_splitting_meV": 0, "conduction_spin_splitting_coefficient_α_eV_Å": 0}, "structure": {"cell": {"a": 7.972, "b": 7.847, "c": 11.791, "alpha": 89.35, "beta": 75.73, "gamma": 63.63}, "sites": [["C", "2i", 0.006, 0.263, 0.4802], ["C", "2i", 0.0674, 0.8916, 0.3413], ["C", "2i", 0.0984, 0.465, 0.2162], ["C", "2i", 0.1295, 0.7666, 0.4242], ["C", "2i", 0.1181, 0.363, 0.3237], ["C", "2i", 0.2021, 0.9101, 0.2489], ["C", "2i", 0.2187, 0.7528, 0.9384], ["C", "2i", 0.2481, 0.8229, 0.8193], ["C", "2i", 0.2771, 0.2483, 0.3648], ["C", "2i", 0.3283, 0.6658, 0.4153], ["C", "2i", 0.399, 0.8042, 0.2403], ["C", "2i", 0.4647, 0.6838, 0.3238], ["C", "2i", 0.4868, 0.1815, 0.3271], ["H", "2i", 0.0861, 0.0264, 0.652], ["H", "2i", 0.0637, 0.8037, 0.9795], ["H", "2i", 0.155, 1.0062, 0.1841], ["H", "2i", 0.1772, 0.9791, 0.8241], ["H", "2i", 0.1983, 0.7654, 0.7577], ["H", "2i", 0.2814, 0.1004, 0.516], ["H", "2i", 0.2789, 0.8052, 0.9953], ["H", "2i", 0.2891, 0.5968, 0.9312], ["H", "2i", 0.3732, 0.5712, 0.4811], ["H", "2i", 0.3815, 0.3951, 0.6825], ["O", "2i", 0.4046, 0.9227, 0.6168], ["O", "2i", 0.4556, 0.7562, 0.7723], ["N", "2i", 0.0471, 0.6293, 0.6051], ["N", "2i", 0.2002, 0.1881, 0.4649], ["Br", "2i", 0.4201, 0.1776, 0.8915], ["F", "2i", 0.0654, 0.3674, 0.7581], ["F", "2i", 0.0802, 0.3608, 0.1328], ["F", "2i", 0.2453, 0.5025, 0.1661]], "relaxed_in": "r²SCAN+rVV10", "starting_structure": "a measured one from the Crystallography Open Database"}, "ground_state": {"method": "r²SCAN+rVV10", "program": "dft", "energy_above_hull_meV_per_atom": 284, "magnetic_order": "none"}, "notes_on_the_results": {"notes": ["Without the coupling, neither edge is a threefold level that lies clear of the other bands, so no split-off energy is given.", "The remaining notes are on the crystal's structure and ground state.", "The crystal's relaxation moved far from the starting structure.", "Its volume ends 9% smaller than in the measured structure from which it began. The calculation leaves out thermal and zero-point expansion."]}, "run_times": {"this_property": ["r²SCAN single point, 2 runs (62 atoms): 9 s (18 k-points) and 30 s (75 k-points) on 16 vCPUs (Intel Xeon).", "r²SCAN single point with band energies, 2 runs (62 atoms, 18 k-points): 23 s (bands at 30 k-points) and 54 s (bands at 96 k-points) on 16 vCPUs (Intel Xeon).", "r²SCAN+SOC single point with band energies (62 atoms, 18 k-points, with a search for the band edges over many further k-points): 40 s on 16 vCPUs (Intel Xeon).", "Together these used 42 vCPU-minutes."]}}